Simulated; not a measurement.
{"formula": "ZnCrTiS4", "space_group": "Imma", "property": "electronic permittivity and Born charges", "method": {"name": "HSE06 perturbation theory, with the ions held, on the structure from r²SCAN, in its magnetic order and averaged over that order's domains", "program": "dft", "known_error": "In our tests of HSE06 on 15 magnetic insulators, beside four in which it gave no value or didn't finish, the electronic permittivity was typically 6% from the measured one, and no crystal's mean error was much over 10%, except in two compounds of Eu, whose values were 20 and 51% too high."}, "notes": ["The indices and the reflectance, at normal incidence, hold well below the gap and above the vibrations, and the polarisability is by Clausius and Mossotti's relation. A single permittivity is a mean over directions, and the single index and the reflectance follow from the mean electronic permittivity. The principal indices are listed lowest first, and the birefringence is their spread.", "Tensors have x along a and y in the plane of a and b, and a Born tensor is that of the atom at its site's listed position, with a row for each direction of the field. An element's sites are numbered in the structure's order.", "The structure's stability wasn't tested in HSE06.", "The remaining notes are on the crystal's structure and ground state.", "r²SCAN can choose the wrong magnetic order, or give one to a crystal that really has none."], "caution": "Some of these results are doubtful; see the notes after them.", "values": {"electronic_permittivity": 7.56, "refractive_index": 2.75, "principal_refractive_indices": [2.728, 2.748, 2.77], "birefringence": 0.042, "reflectance_below_the_gap": 0.218, "electronic_polarisability_Å3_per_formula_unit": 21.1, "electronic_permittivity_tensor": [[7.67, 0, 0], [0, 7.55, 0], [0, 0, 7.44]], "born_charges_e": [{"site": "Zn", "mean": 2.26, "tensor": [[2.43, 0, 0], [0, 2.12, 0], [0, 0, 2.24]]}, {"site": "Cr", "mean": 2.31, "tensor": [[1.71, 0, 0], [0, 3.01, 0.7], [0, 0.69, 2.2]]}, {"site": "Ti", "mean": 3.23, "tensor": [[4.1, 0, 1.2], [0, 2.48, 0], [1.37, 0, 3.1]]}, {"site": "S1", "mean": -2.03, "tensor": [[-2.2, 0, 0], [0, -1.85, -0.17], [0, -0.01, -2.05]]}, {"site": "S2", "mean": -1.87, "tensor": [[-1.92, 0, 0.03], [0, -1.96, 0], [-0.09, 0, -1.72]]}]}, "structure": {"cell": {"a": 7.081, "b": 7.216, "c": 10.08}, "sites": [["Zn", "4e", 0, 0.25, 0.6279], ["Cr", "4a", 0, 0, 0], ["Ti", "4c", 0.25, 0.25, 0.25], ["S", "8h", 0, 0.012, 0.2405], ["S", "8i", 0.2301, 0.25, 0.0049]], "relaxed_in": "r²SCAN", "starting_structure": "a calculated one from the Alexandria database"}, "ground_state": {"method": "r²SCAN", "program": "dft", "energy_above_hull_meV_per_atom": 35, "magnetic_order": "antiferromagnetic", "kind_of_order_is_decided_in_this_method": false}, "notes_on_the_results": {"notes": ["Where the gap without exact exchange is narrow or closed, as it is here, HSE06's electronic permittivity can be far off.", "The remaining notes are on the crystal's structure and ground state.", "The magnetic order is undecided, since the lowest states are too close to rank with confidence.", "In its magnetic order, a distortion strains the crystal by up to 0.3% and shifts atoms by up to 0.04 Å, which is averaged out in the structure that is given.", "Calculated moments can open a gap as narrow as this crystal's in one that is really a metal, as r²SCAN's do in TaSe₂, though a real gap may also be wider."]}, "run_times": {"this_property": ["HSE06 single point (28 atoms, 18 k-points, spin-polarised): 67 s on 16 vCPUs (AMD EPYC).", "HSE06 DFPT permittivity and Born charges with their ground state (28 atoms, 18 k-points, further k-points of its own for the field's response, spin-polarised): 53 min on 32 vCPUs (Intel Xeon).", "Together these used 29 vCPU-hours."]}}